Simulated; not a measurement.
{"formula": "ErMn12", "space_group": "I-4m2", "property": "magnetic moments under pressure", "method": {"name": "r²SCAN, from cells of slightly less and more volume with the shape and atoms relaxed, at 0 K", "program": "our DFT code", "known_error": "In our tests of r²SCAN on three strongly magnetic metals, the net moment's fall with pressure was within 12% of the measured one in two of them, but three times too small in YFe₂, and in 29 crystals whose d ln m/d ln V was 1 or more, another meta-GGA found no magnetic order in half, and typically differed by a factor of two in the rest; none of those tests used our PAW files with 4f in the core."}, "notes": ["r²SCAN can give V, Cr or Mn moments that are too large, or that the real metal lacks, and may then make it far too soft. In one test, on ten metals in which a third or more of the atoms were of those elements and had at least 1 μB, three bulk moduli were 24 to 43% below the measured ones, and the rest within 18%.", "The remaining notes are on the crystal's structure and ground state.", "Er is calculated as trivalent, with its 4f electrons held in the core, so their moment and levels are left out. Its PAW file is pslibrary's, regenerated with an added f projector that was set by agreement with VASP.", "A non-collinear magnetic order, of which none was calculated, may be lower.", "r²SCAN can give a metal moments that are too large, or that the real one lacks, and can choose the wrong order.", "r²SCAN's large moments on Mn made several metals' volumes over 5% too large in our tests."], "caution": "The crystal's structure or ground state is in some doubt; see the notes after the results.", "structure": {"cell": {"a": 9.032, "c": 5.027}, "sites": [["Er", "2a", 0, 0, 0], ["Mn", "8h", 0.2464, 0.7464, 0.25], ["Mn", "8i", 0.2227, 0, 0.5275], ["Mn", "8i", 0.3515, 0, 0.0357]], "relaxed_in": "r²SCAN", "starting_structure": "a measured one from the Crystallography Open Database"}, "values": {"log_moment_slope_with_log_volume": 0.73, "hydrostatic_bulk_modulus_GPa": 67.3}, "ground_state": {"method": "r²SCAN", "program": "our DFT code", "energy_above_hull_meV_per_atom": 16, "magnetic_order_without_4f_moments": "antiferromagnetic", "kind_of_order_is_decided_in_this_method": false}, "notes_on_the_results": {"notes": ["With 2% less and more volume (steps of 0.02 in ln V), and the shape and atoms relaxed, in the same magnetic order, the pressure changes by +1.39 and −1.30 GPa, which is a bulk modulus of 67.3 GPa. Each 1% of volume changes a by 0.32% and c by 0.35%.", "The integral of the spin density's size, which is 3.63 μB per atom, changes by −1.50% when squeezed and by +1.43% when stretched, so d ln m/d ln V is 0.73.", "The remaining notes are on the crystal's structure and ground state.", "Its volume ends 19% larger than in the measured structure from which it began, which is beyond the usual error.", "The crystal's relaxation began in space group I4/mmm with 13 atoms in the primitive cell, and didn't keep that symmetry.", "The magnetic order is undecided, since the runs disagree on how the lowest states rank.", "Against the structure on which the magnetic orders were first compared, the lowest one's relaxation strains the crystal by up to 1.9% and shifts atoms by up to 0.18 Å."]}, "run_times": {"this_property": ["Our DFT code, r²SCAN relaxation in a fixed cell, 5 runs (26 atoms, 250 k-points, spin-polarised): from 1.7 min (1 step) to 4.7 min (5 steps) on 16 vCPUs (AMD EPYC), summing to 15 min."]}}